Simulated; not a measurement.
{"material": "P6/mmm TiB₂(0001) on P6₃/mmc Mo₂GaC(0001)", "family": "joints between two conductors", "design": {"substrate": "Mo2GaC", "film": "TiB2", "fit": 1}, "method": "One abrupt interface between two stoichiometric slabs in vacuum, at 0 K, with the film strained to the substrate. Indices are on the axes of each space group's standard setting. Each crystal was relaxed beforehand in r²SCAN+rVV10 in VASP. The learned potential PET-MAD ranked its faces and endings, and with D3 chose the arrangement, and but for magnetic metals and some other magnets set the film's thinning and inner displacements and each slab's far face, which DFT holds as they are. r²SCAN+rVV10 in our DFT code (PAW, 480 eV, dipole correction) relaxed up to 6 Å on each side of the interface, and the same atoms of each slab alone, for up to three pairs of endings. The values are those of the pair with the highest work of separation less the cost of its two cuts, which is the potential's less what the bare slabs gain in DFT.", "check_against_measurements": {"summary": "The works were compared with published values for 30 pairs. The 6 pairs of solid elements, whose values rest on estimated surface energies, were 0.27 J/m² off (root mean square), but the 24 of a metal on a carbide, nitride or boride, mostly measured as liquid drops and then raised by 28% (the median by which the solid metals' calculated surface energies exceed their liquids' measured surface tensions), were 1.3 J/m² too high on average, and their differences hardly beat predicting none (1.15 against 1.26 J/m²). The work functions of 41 faces, nearly all of elements, were 0.31 eV off, and 0.11 eV too low on average. Works between other compounds, and the distance, are unchecked. About a fifth of the library was added after this comparison: most of its magnets, ordered alloys and semimetals, every crystal of over 24 atoms, and those with Pr, Nd or a noble gas.", "properties": {"work of separation": {"bar": "missed, with an error in a change of 1.18 J/m², against a bar of 0.45 and 1.44 for predicting no change", "least_change_taken_as_resolved": "1.45 J/m²"}, "contact potential": {"bar": "missed, with an error in a change of 0.41 eV, against a bar of 0.30 and 0.82 for predicting no change", "least_change_taken_as_resolved": "0.45 eV"}}}, "warnings": ["Nothing tests how far the two crystals would react in time, or whether this interface could be grown. Other faces, endings or oxygen contents can give very different values."], "substrate": {"formula": "Mo2GaC", "space_group": "P6_3/mmc", "lattice_lengths_A": [3.046, 3.046, 13.104], "face": "(0001)", "cells_in_the_ending": 1, "outer_planes_before_relaxing": "Mo, C at 1.2 Å, Mo at 2.3 Å", "on_the_relaxed_bare_face": "each element's outermost atom lies at a depth of 0.0 Å for Mo, 1.1 Å for C and 4.4 Å for Ga", "bare_work_function_eV": 4.76}, "film": {"formula": "TiB2", "space_group": "P6/mmm", "lattice_lengths_A": [3.026, 3.026, 3.219], "face": "(0001)", "cells_in_the_ending": 1, "outer_planes_before_relaxing": "B₂, Ti at 1.6 Å", "on_the_relaxed_bare_face": "each element's outermost atom lies at a depth of 0.0 Å for B and 1.5 Å for Ti", "note": "The lattice lengths are the unstrained crystal's, and the bare levels the strained film's.", "bare_work_function_eV": 6.22}, "fit": "1 cell of TiB₂(0001) on 1 of Mo₂GaC(0001), with [2-1-10] along [11-20], in 8.0 Å² and 20 atoms; the film is strained by +0.7% and +0.7% in the plane and +0.0% along its normal", "values": {"work_of_separation_J_per_m2": 6.89, "shortest_distance_across_A": 2.4, "contact_potential_eV": 1.46}, "standard_errors": {}, "definitions": {"work_of_separation_J_per_m2": "The energy to part the interface into two relaxed slabs, with the film still strained.", "shortest_distance_across_A": "The shortest distance between an atom of the substrate and one of the film.", "contact_potential_eV": "The film's work function less the substrate's, on the bare faces that join."}, "search": ["the learned potential PET-MAD, with D3's dispersion, relaxed 32 placings of 4 pairs of endings, and has a work of separation of 7.31 J/m² for this one", "Mo₂GaC ends, before relaxing and in one cell of its face, in Mo, C at 1.2 Å, Mo at 2.3 Å", "TiB₂ ends, before relaxing and in one cell of its face, in B₂, Ti at 1.6 Å"], "other_endings": ["in the same DFT with TiB₂ ending in Ti, B₂ at 1.6 Å, which ranks 0.84 J/m² behind: contact potential +0.11 eV and work of separation 5.99 J/m², with a bare work function of 4.87 eV for TiB₂ and Ti–Mo nearest across (its joined cell's furthest atom, of Ti, moved 0.04 Å)"], "bonding": "shortest distance across 2.40 Å (B–Mo, the film's atom first); contacts within 1.17 times their covalent radii and 0.7 Å of both atoms' shortest: B–Mo 74.7 per nm² at 2.40–2.42 Å", "structure": {"cell_A": [[3.046, 0.0, 0.0], [-1.523, 2.638, 0.0], [0.0, 0.0, 38.4]], "symbols": "Ga Mo C Mo Ga Mo C Mo Ti B B Ti B B Ti B B Ti B B", "substrate_atoms": 8, "positions_from_the_learned_potential_A": [[0.0, 1.76, 7.28], [1.53, 0.89, 9.36], [-0.0, 0.0, 10.53], [0.0, 1.76, 11.71], [1.52, 0.88, 13.8], [0.0, 1.76, 15.92], [-1.52, 2.64, 17.06], [1.53, 0.88, 18.38], [1.53, 0.88, 31.12], [-1.51, 2.63, 29.56], [0.01, 1.76, 29.56], [1.54, 0.88, 27.94], [-1.51, 2.64, 26.34], [0.01, 1.76, 26.34], [1.54, 0.88, 24.73], [-1.51, 2.64, 23.15], [0.01, 1.76, 23.15], [1.54, 0.88, 21.52], [-1.51, 2.64, 19.99], [0.01, 1.76, 20.0]], "relaxed_positions_A": [[0.0, 1.76, 7.28], [1.53, 0.89, 9.36], [-0.0, 0.0, 10.53], [0.0, 1.76, 11.71], [1.52, 0.88, 13.8], [-0.0, 1.76, 15.9], [-1.51, 2.63, 17.09], [1.55, 0.87, 18.39], [1.53, 0.88, 31.19], [-1.52, 2.63, 29.62], [0.01, 1.76, 29.62], [1.53, 0.88, 28.0], [-1.51, 2.64, 26.41], [0.01, 1.76, 26.41], [1.53, 0.88, 24.8], [-1.51, 2.63, 23.2], [0.01, 1.75, 23.21], [1.53, 0.88, 21.58], [-1.51, 2.63, 20.03], [0.01, 1.75, 20.05]], "largest_force_eV_per_A": 0.058}, "run_times": ["structure search with the learned potential PET-MAD and D3 (20 atoms): 60 s on 16 vCPUs (Intel Xeon).", "r²SCAN+rVV10 relaxation of a slab in our DFT code, 5 runs (8 to 20 atoms): 22 to 60 s each on 16 vCPUs (Intel Xeon).", "r²SCAN+rVV10 single point of a slab in our DFT code, 5 runs (8 to 20 atoms): 12 to 45 s each on 16 vCPUs (Intel Xeon)."]}